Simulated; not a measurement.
{"formula": "LiVO2", "space_group": "R-3m", "property": "relaxed structure and ground state", "method": {"name": "PBE0", "program": "dft", "in_general": "The crystal is relaxed with density functional theory in a plane-wave PAW code, using PBE0, a hybrid functional with a quarter of exact exchange, with spin. DFT starts from a learned potential's guess (PET-MAD or PET-OMat) where that lies near the starting structure, and from the starting structure too where the guess goes far. A few collinear magnetic orders are tried wherever a moment survives, and the relaxation keeps the starting symmetry unless such an order lowers it. All this is at 0 K, for perfectly ordered crystals, without zero-point energy, spin–orbit coupling, a Hubbard U or long-range dispersion forces. Here r²SCAN relaxes each crystal first and searches its magnetic orders. PBE0 then relaxes it again on a coarser k-mesh, and its energy is corrected to the usual mesh by the change that r²SCAN shows between the two. In HSE06, where we tested it, that leaves an error of about 2 meV per atom in an insulator, and up to 20 in a metal. Where both functionals give a crystal no moments and a gap of over 0.15 eV, and r²SCAN shows that the coarser mesh displaces its structure, that is corrected in the same way."}, "structure": {"cell": {"a": 2.917, "c": 14.513}, "sites": [["Li", "3a", 0, 0, 0], ["V", "3b", 0, 0, 0.5], ["O", "6c", 0, 0, 0.2431]], "relaxed_in": "PBE0", "starting_structure": "a calculated one from the Materials Project", "before_relaxation": {"space_group": "R-3m", "cell": {"a": 2.888, "c": 14.577}, "sites": [["Li", "3a", 0, 0, 0], ["V", "3b", 0, 0, 0.5], ["O", "6c", 0, 0, 0.2451]]}}, "values": {"volume_Å3_per_atom": 8.91, "density_g_per_cm3": 4.19, "band_gap_eV": 3.16, "least_direct_gap_eV": 3.84, "magnetic_order": "antiferromagnetic", "net_spin_moment_μB_per_formula_unit": 0.0, "largest_atomic_spin_moment_μB": 1.49}, "notes_on_the_results": {"notes": ["Relaxed LiVO₂: space group R-3m, 4 atoms in the primitive cell, 8.91 Å³ per atom, 4.19 g/cm³", "Neighbours: Li has 6 O at 2.13 Å [LiO₆ octahedron, angles 86 to 94°]. V has 6 O at 2.02 Å [VO₆ octahedron]. O has 3 V at 2.02 Å and 3 Li at 2.13 Å. The shortest Li–Li distance is 2.92 Å, V–V 2.92 Å and Li–V 2.95 Å.", "Formation energy: −2.620 eV per atom, from bcc Li (space group Im-3m), bcc V (space group Im-3m) and O₂ molecules.", "Magnetism: undecided, since the states that were compared may fill their orbitals differently. The results here are for the one that ends lowest, which is antiferromagnetic, with no net moment. That doubt is from r²SCAN's search. Spins are opposed in 2/3 of the V–V pairs at 2.92 Å. The spins form alternating (012) layers, 2.4 Å apart. The moments within atomic spheres, whose radii are about 0.4 of each atom's shortest bond and so grow with it, are V ±1.49 μB. r²SCAN searched the magnetic orders from ten collinear starts, and its best with opposed spins was then relaxed in PBE0, as were parallel spins. In PBE0 it lies 61 meV per V below them.", "This order strains the crystal by up to 0.9% and shifts atoms by up to 0.02 Å, which is averaged out in the structure above. Before that averaging, V has 6 O (4 at 2.00 and 2 at 2.05 Å).", "r²SCAN had relaxed the crystal to 8.79 Å³ per atom.", "Band gap (PBE0): 3.16 eV, indirect. The least direct gap is 3.84 eV. That is in the zone of the magnetic cell, which is twice as large as the crystal's primitive cell and folds its bands. On this structure r²SCAN's gap is 0.48 eV, and its least direct gap is 0.73 eV."]}, "run_times": {"this_calculation": ["r²SCAN single point, 18 runs: from 3 s (4 atoms, 400 k-points, spin-polarised, light settings) to 13 s (4 atoms, 1,600 k-points, spin-polarised) on 4 vCPUs (AMD EPYC), summing to 1.7 min.", "r²SCAN single point, 5 runs (spin-polarised): from 5 s (8 atoms, 560 k-points) to 27 s (16 atoms, 400 k-points, light settings) on 16 vCPUs, summing to 62 s.", "r²SCAN relaxation (4 atoms, 500 k-points, spin-polarised, 7 steps): 6 s on 4 vCPUs (AMD EPYC).", "r²SCAN relaxation (8 atoms, 250 k-points, spin-polarised, 8 steps): 9 s on 16 vCPUs (Intel Xeon).", "PBE0 single point, 3 runs (spin-polarised): from 7 s (4 atoms, 256 k-points) to 10 s (8 atoms, 128 k-points) on 16 vCPUs (AMD EPYC), summing to 24 s.", "PBEsol+U single point, 4 runs (spin-polarised): from 3 s (8 atoms, 45 k-points) to 3 s (4 atoms, 64 k-points) on 4 vCPUs (AMD EPYC), summing to 12 s.", "PBEsol+U search for the lowest filling of the orbitals, 2 runs (spin-polarised, light settings): 3 s (4 atoms, 64 k-points) and 9 s (8 atoms, 45 k-points) on 4 vCPUs (AMD EPYC).", "PBE0 single point, 2 runs (spin-polarised): 11 s (4 atoms, 256 k-points) and 54 s (8 atoms, 128 k-points) on 16 vCPUs (AMD EPYC).", "PBE0 relaxation, 2 runs (spin-polarised, 7 steps): 20 s (4 atoms, 256 k-points) and 41 s (8 atoms, 128 k-points) on 16 vCPUs (AMD EPYC).", "r²SCAN single point with band energies, 3 runs (8 atoms, 560 k-points, spin-polarised): from 5 s (bands at 33 k-points) to 9 s (bands at 446 k-points) on 16 vCPUs (AMD EPYC), summing to 19 s.", "PBE0 single point with band energies (8 atoms, 96 k-points, bands at 2 k-points, spin-polarised): 17 s on 16 vCPUs (Intel Xeon).", "Together these used 77 vCPU-minutes."]}}